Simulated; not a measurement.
{"formula": "YFe2Ge2", "space_group": "I4/mmm", "property": "shifts of the vibrations at Γ with pressure", "method": {"name": "harmonic modes at Γ, from force constants by displacements in r²SCAN, in cells with 2% less and more volume, with the shape and atoms relaxed, in the same magnetic order", "program": "The DFT code, with our own scripts for the modes and their slopes", "known_error": "In our only test on a metal, Sb, the slope was nearly twice the measured one, while in 14 insulators without moments, half of 62 measured slopes, all under 10 cm⁻¹ per GPa, were met within 0.4."}, "notes": ["A Grüneisen parameter is −d ln ν/d ln V, and a slope is that times the frequency over the bulk modulus, both at zero pressure and 0 K.", "In our tests, two codes' Grüneisen parameters differed by up to 0.15 for lines above 170 cm⁻¹, and mostly by up to 0.4 for those from 90 to 150, and none under 90 was compared. For a line near 90 cm⁻¹ that pressure softens fast, they were −5.9 and −4.4.", "In our tests on 20 non-magnetic metals in r²SCAN, 1.5 times the k-points along each axis changed the highest line's Grüneisen parameter by 3% or less in 18, and by 10 and 14% in the other two.", "The k-points can move a metal's low modes far: in our tests a denser mesh raised one by half in one metal, and made a large imaginary one real in another.", "The remaining notes are on the crystal's structure and ground state.", "r²SCAN can give a metal moments that are too large, or that the real one lacks, and can choose the wrong order."], "caution": "Some of these results are doubtful; see the notes after them.", "structure": {"cell": {"a": 3.919, "c": 10.878}, "sites": [["Y", "2a", 0, 0, 0], ["Fe", "4d", 0, 0.5, 0.25], ["Ge", "4e", 0, 0, 0.3857]], "relaxed_in": "r²SCAN", "starting_structure": "a calculated one from the Materials Project"}, "values": {"highest_mode_slope_cm-1_per_GPa": 3.6, "highest_mode_gruneisen_parameter": 1.59, "least_gruneisen_parameter_of_modes_from_50_cm-1": 1.59, "modes": [{"frequency_cm-1": 100, "symmetry": "Eg", "allowed_in": "Raman", "gruneisen_parameter": 2.3, "slope_cm-1_per_GPa": 2.0, "kinetic_energy_and_motion": "Ge 53%, Fe 47%"}, {"frequency_cm-1": 131, "symmetry": "A2u", "allowed_in": "infrared", "gruneisen_parameter": 2.3, "slope_cm-1_per_GPa": 2.7, "kinetic_energy_and_motion": "Y 74%, Ge 17%"}, {"frequency_cm-1": 157, "symmetry": "Eu", "allowed_in": "infrared", "gruneisen_parameter": 2.1, "slope_cm-1_per_GPa": 3.0, "kinetic_energy_and_motion": "Y 70%, Fe 26%"}, {"frequency_cm-1": 219, "symmetry": "B1g", "allowed_in": "Raman", "gruneisen_parameter": 2.2, "slope_cm-1_per_GPa": 4.3, "kinetic_energy_and_motion": "Fe 100%; stretches Fe–Ge"}, {"frequency_cm-1": 240, "symmetry": "Eu", "allowed_in": "infrared", "gruneisen_parameter": 1.62, "slope_cm-1_per_GPa": 3.5, "kinetic_energy_and_motion": "Ge 54%, Fe 42%; stretches Fe–Ge"}, {"frequency_cm-1": 249, "symmetry": "A1g", "allowed_in": "Raman", "gruneisen_parameter": 2.11, "slope_cm-1_per_GPa": 4.7, "kinetic_energy_and_motion": "Ge 100%; stretches Ge–Ge and Fe–Ge"}, {"frequency_cm-1": 253, "symmetry": "Eg", "allowed_in": "Raman", "gruneisen_parameter": 1.85, "slope_cm-1_per_GPa": 4.2, "kinetic_energy_and_motion": "Fe 53%, Ge 47%; stretches Fe–Ge"}, {"frequency_cm-1": 258, "symmetry": "A2u", "allowed_in": "infrared", "gruneisen_parameter": 1.59, "slope_cm-1_per_GPa": 3.6, "kinetic_energy_and_motion": "Fe 59%, Ge 41%; stretches Fe–Ge"}], "bulk_modulus_GPa": 112, "percent_change_of_axes_for_1_percent_of_volume": {"a": 0.33, "c": 0.34}}, "ground_state": {"method": "r²SCAN", "program": "dft", "energy_above_hull_meV_per_atom": 0, "magnetic_order": "ferromagnetic"}, "notes_on_the_results": {"notes": ["If it's really a metal, free electrons largely hide the infrared lines.", "A separate calculation of its harmonic spectrum, by frozen waves, found no imaginary mode at its own wavevectors."]}, "run_times": {"this_property": ["r²SCAN relaxation in a fixed cell, 5 runs (5 atoms, 972 k-points, spin-polarised): from 7 s (1 step) to 12 s (3 steps) on 16 vCPUs (AMD EPYC), summing to 52 s.", "r²SCAN finite-difference Γ-point phonons with their ground state, 3 runs (5 atoms, 972 k-points, spin-polarised): 2.4 to 3.1 min each on 16 vCPUs (AMD EPYC), summing to 7.9 min.", "Together these used 2.3 vCPU-hours."]}}